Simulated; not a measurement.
{"formula": "Zn2CoF6", "space_group": "R3", "property": "altermagnetism and spin splitting", "method": {"name": "r²SCAN+U (U = 2.3 eV on Co)", "program": "dft", "known_error": "Its classing of a given order agreed with a second analysis for all 137 antiferromagnets in our tests, so it is as sure as the calculated order and structure."}, "notes": ["These values belong to the calculated collinear order, which may well not be the real one, and another order would have others.", "The remaining notes are on the crystal's structure and ground state.", "In our tests on five chlorides and bromides, the gap in r²SCAN with a U was up to 1.5 eV too narrow. We have tested no fluoride, whose gap may be several eV too narrow.", "r²SCAN+U can choose the wrong magnetic order, or give one to a crystal that really has none."], "caution": "The crystal's structure or ground state is in some doubt; see the notes after the results.", "structure": {"cell": {"a": 5.242, "c": 14.018}, "sites": [["Zn", "3a", 0, 0, 0], ["Zn", "3a", 0, 0, 0.2005], ["Co", "3a", 0, 0, 0.5038], ["F", "9b", 0.0005, 0.3474, 0.258], ["F", "9b", 0.0256, 0.6291, 0.7664]], "relaxed_in": "r²SCAN+U (U = 2.3 eV on Co)", "starting_structure": "a calculated one from the Alexandria database"}, "values": {"is_altermagnet": false, "largest_spin_moment_within_a_sphere_μB": 2.63}, "ground_state": {"method": "r²SCAN+U", "program": "dft", "energy_above_hull_meV_per_atom": 72, "magnetic_order": "antiferromagnetic", "kind_of_order_is_decided_in_this_method": false}, "notes_on_the_results": {"notes": ["In the calculated order, spins are opposed in 2/3 of the Co–Co pairs at 5.24 Å and in 2/3 at 5.57 Å. The real crystal's pattern can be another.", "It isn't an altermagnet, since a translation takes one spin's atoms to the other's, which makes the two spins' bands the same at every k-point. None of the orders that were searched is one.", "The remaining notes are on the crystal's structure and ground state.", "The magnetic order is undecided, since the lowest states are too close to rank with confidence.", "The gap depends on the order: in r²SCAN+U and on the same k-points, another state, with a net moment of 3.0 μB per formula unit, has a gap that is 0.08 eV narrower."]}}